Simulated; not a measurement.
{"formula": "Pb4FeSb6S14", "space_group": "P2_1/c", "property": "the electronic and static permittivities, Born charges and optical vibrations at Γ", "method": {"name": "the dielectric response, starting from the crystal as relaxed in r²SCAN0", "program": "our DFT code", "run_in": "r²SCAN+rVV10, with PBEsol+U's ε∞", "as_run": ["A magnet's response isn't set up here in r²SCAN0, so the crystal was relaxed again in r²SCAN+rVV10. Its cell is then 3.5% smaller, and its gap on the k-mesh is 0.57 eV."], "in_general": "Perturbation theory gives the electronic permittivity and, except in most magnets, the Born charges. Where it can't take the ground state's functional, another stands in. Harmonic vibrations give the ions' part. Against measurements, r²SCAN's electronic permittivity was typically 5% off (HSE06's 2%), at worst 31% high or 66% low, and the top frequency 3%. Across 120 crystals, r²SCAN's static permittivity was typically 4% off below 20, and 21% above. Our DFT code gives the electrons' response and force constants. A repeat uses VASP. Our own scripts take slopes where runs give only forces or Berry phases, impose symmetry and sum rules, find the modes, and apply Gonze and Lee's formulas."}, "caution": "Some of these results are doubtful; see the notes after them.", "values": {"electronic_permittivity": "12.79 (in PBEsol+U, on the structure from r²SCAN+rVV10)", "static_permittivity": 45.6, "refractive_index": "3.576 (in PBEsol+U, on the structure from r²SCAN+rVV10)", "birefringence": "0.447 (in PBEsol+U, on the structure from r²SCAN+rVV10)", "lowest_optical_vibration_at_Γ_in_cm⁻¹": "21 (in r²SCAN+rVV10)", "highest_vibration_at_Γ_without_the_longitudinal_shift_in_cm⁻¹": "339 (in r²SCAN+rVV10)", "highest_vibration_at_Γ_with_the_longitudinal_shift_in_cm⁻¹": 342}, "structure": {"cell": {"a": 4.149, "b": 19.352, "c": 15.628, "beta": 92.25}, "sites": [["Pb", "4e", 0.04, 0.1415, 0.1799], ["Pb", "4e", 0.0762, 0.2458, 0.4195], ["Fe", "2a", 0, 0, 0], ["Sb", "4e", 0.3341, 0.6604, 0.8781], ["Sb", "4e", 0.3469, 0.5557, 0.1057], ["Sb", "4e", 0.3794, 0.0563, 0.8151], ["S", "4e", 0.0098, 0.6017, 0.5865], ["S", "4e", 0.0291, 0.0091, 0.2863], ["S", "4e", 0.054, 0.1075, 0.4978], ["S", "4e", 0.1037, 0.2031, 0.7137], ["S", "4e", 0.4027, 0.7314, 0.4562], ["S", "4e", 0.4329, 0.6616, 0.1877], ["S", "4e", 0.4665, 0.5456, 0.4038]], "relaxed_in": "r²SCAN0", "starting_structure": "a measured one from the Crystallography Open Database"}, "notes_on_the_results": {"notes": ["A magnet's response isn't set up here in r²SCAN0, so the crystal was relaxed again in r²SCAN+rVV10. Its cell is then 3.5% smaller, and its gap on the k-mesh is 0.57 eV.", "Our DFT code calculated the vibrations at Γ and the Born charges in r²SCAN+rVV10, from the forces and the Berry phases with atoms moved, for the relaxed crystal, in its magnetic order. Perturbation theory here doesn't take that functional with spin, so the electronic permittivity is PBEsol+U's, on the same structure. HSE06 gave no electronic permittivity. One of its runs stopped before its end. So PBEsol stood in, with a U of 3.5 eV on Fe. In our tests PBEsol+U's value was 8 to 34% above HSE06's in seven magnets, so it doesn't compare well with another crystal's in HSE06.", "Electronic permittivity ε∞, with the ions held: 11.19 along b, and from 12.80 to 14.38 in the plane of a and c, with a mean of 12.79. Well below the gap and above the vibrations, the mean gives a refractive index of 3.576, and the birefringence is 0.447.", "Born charges in e, as means over directions, with their range over an element's sites: Pb +4.01 to +4.18, Fe +2.61, Sb +4.01 to +4.07, S −3.56 to −2.66.", "Static permittivity, with the ions free and the cell held: 39.2 along b, and from 45.7 to 51.8 in the plane of a and c, with a mean of 45.6. Of the 32.8 that the ions add to the mean, 4.22 comes from the vibration at 143 cm⁻¹ (kinetic energy 78% S and 16% Sb), 2.77 from that at 33 cm⁻¹ (73% Pb and 14% Sb) and 2.62 from that at 132 cm⁻¹ (82% S and 12% Sb). The polar vibrations' mean frequency, weighted by what each adds and taken over inverse squares, is 62 cm⁻¹.", "Optical vibrations at Γ, without the longitudinal shift, run from 21 to 339 cm⁻¹, and number 147. The lowest one's kinetic energy is 44% Pb, 34% Sb and 18% S, and the highest one's 80% S and 15% Sb. With the field that a long polar wave brings, the highest frequency in any direction is 342 cm⁻¹.", "A comparison in PBEsol, with a U of 3.5 eV on Fe, without dispersion forces, on the crystal relaxed again, gave no result. The response to a field would need more k-points than we allow for this cell."], "on_the_method": {"caveats": ["Our DFT code calculated the vibrations at Γ and the Born charges in r²SCAN+rVV10, from the forces and the Berry phases with atoms moved, for the relaxed crystal, in its magnetic order. Perturbation theory here doesn't take that functional with spin, so the electronic permittivity is PBEsol+U's, on the same structure. HSE06 gave no electronic permittivity. One of its runs stopped before its end. So PBEsol stood in, with a U of 3.5 eV on Fe. In our tests PBEsol+U's value was 8 to 34% above HSE06's in seven magnets, so it doesn't compare well with another crystal's in HSE06."]}}, "run_times": {"this_calculation": ["Our DFT code, r²SCAN+rVV10 single point, 2 runs (50 atoms, spin-polarised): 32 s (8 k-points) and 2.1 min (48 k-points) on 16 vCPUs.", "Our DFT code, r²SCAN+rVV10 relaxation, 2 runs (50 atoms, spin-polarised): 3.4 min (16 k-points, 11 steps) and 4.9 min (40 k-points, 2 steps) on 16 vCPUs.", "Our DFT code, r²SCAN+rVV10 single point with band energies, 2 runs (50 atoms, 40 k-points, spin-polarised): 4.2 min (bands at 38 k-points) and 5.1 min (bands at 87 k-points) on 16 vCPUs (Intel Xeon).", "Our DFT code, r²SCAN+rVV10 finite-difference Γ-point phonons with their ground state, with its SCF unconverged (50 atoms, 20 k-points, spin-polarised): 21 min on 16 vCPUs (Intel Xeon).", "Our DFT code, r²SCAN+rVV10 finite-difference Γ-point phonons with their ground state (50 atoms, 20 k-points, spin-polarised): 16 h on 16 vCPUs (Intel Xeon).", "Our DFT code, r²SCAN+rVV10 single point with Berry-phase polarisation, with its SCF unconverged, 62 runs (50 atoms, 54 k-points, spin-polarised): 33 min to 1.9 h each on 16 vCPUs, summing to 56 h.", "Our DFT code, r²SCAN+rVV10 single point with Berry-phase polarisation, 70 runs (50 atoms, 54 k-points, spin-polarised): 31 min to 2.2 h each on 16 vCPUs, summing to 69 h.", "Our DFT code, r²SCAN+rVV10 single point with Berry-phase polarisation, 6 runs (50 atoms, 54 k-points, spin-polarised): 32 to 45 min each on 32 vCPUs (AMD EPYC), summing to 3.8 h.", "Our DFT code, HSE06 single point (50 atoms, 8 k-points, spin-polarised): 8.3 min on 16 vCPUs (Intel Xeon).", "Our DFT code, HSE06 DFPT permittivity and Born charges with their ground state, unfinished (50 atoms, 8 k-points, spin-polarised): 20 h on 32 vCPUs (Intel Xeon).", "Our DFT code, PBEsol+U single point, 4 runs (50 atoms, spin-polarised): from 25 s (8 k-points) to 3.7 min (40 k-points) on 16 vCPUs, summing to 7.8 min.", "Our DFT code, PBEsol+U search for the lowest filling of the orbitals (50 atoms, 4 k-points, spin-polarised, light settings): 48 s on 16 vCPUs (AMD EPYC).", "Our DFT code, PBEsol+U single point with band energies, 4 runs (50 atoms, 40 k-points, spin-polarised): from 1.7 min (bands at 36 k-points) to 3.1 min (bands at 43 k-points) on 16 vCPUs (Intel Xeon), summing to 9.3 min.", "Our DFT code, PBEsol+U DFPT permittivity and Born charges with their ground state, 3 runs (50 atoms, spin-polarised): from 23 min (20 k-points, 48-point k-mesh for the field's response in a reduced basis) to 2.2 h (80 k-points) on 32 vCPUs (AMD EPYC), summing to 4.4 h.", "Our DFT code, PBEsol+U relaxation (50 atoms, 8 k-points, spin-polarised, 10 steps): 2.2 min on 16 vCPUs (Intel Xeon).", "Our DFT code, PBEsol+U DFPT Γ-point phonons, permittivity and Born charges with their ground state (50 atoms, 20 k-points, 48-point k-mesh for the field's response in a reduced basis, spin-polarised): 6.0 h on 32 vCPUs (AMD EPYC).", "Together these used 3372 vCPU-hours."]}}